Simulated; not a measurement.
{"formula": "AgCoS2", "space_group": "P6_3/mmc", "property": "band gap under pressure", "method": {"name": "r²SCAN, from cells of slightly less and more volume with the shape and atoms relaxed, at 0 K", "program": "dft", "known_error": "In our tests of r²SCAN on nine mostly stiff crystals without moments, the gap's dE/d ln V was on average 1.0 eV from the measured one and its dE/dP 7 meV per GPa, though a soft crystal's error per GPa can be many times that."}, "notes": ["The remaining notes are on the crystal's structure and ground state.", "r²SCAN puts Cu's and Ag's filled d levels too high, so such a compound's gap is typically 0.6 to 1.1 eV too narrow, and can close."], "caution": "Some of these results are doubtful; see the notes after them.", "values": {"gap_slope_with_pressure_meV_per_GPa": -17.3, "gap_slope_with_log_volume_eV": 1.68, "least_direct_gap_slope_with_log_volume_eV": 0.61, "hydrostatic_bulk_modulus_GPa": 97.3}, "structure": {"cell": {"a": 3.348, "c": 14.136}, "sites": [["Ag", "2c", "1/3", "2/3", 0.25], ["Co", "2a", 0, 0, 0], ["S", "4f", "1/3", "2/3", 0.0813]], "relaxed_in": "r²SCAN", "starting_structure": "a calculated one from the Alexandria database"}, "ground_state": {"method": "r²SCAN", "program": "dft", "energy_above_hull_meV_per_atom": 0, "band_gap_eV": 0.62, "magnetic_order": "none"}, "notes_on_the_results": {"notes": ["With 2% less and more volume (steps of 0.02 in ln V), and the shape and atoms relaxed, the pressure changes by +2.03 and −1.86 GPa, which is a bulk modulus of 97.3 GPa. Each 1% of volume changes a by 0.41% and c by 0.19%.", "The r²SCAN gap changes by −35 meV when squeezed and by +32 meV when stretched, so dE/d ln V is 1.68 eV and dE/dP is −17.3 meV per GPa.", "The least direct gap changes by −13 meV when squeezed and by +12 meV when stretched, so its dE/d ln V is 0.61 eV and its dE/dP is −6.3 meV per GPa.", "A slope of under 1 eV in the volume is within the method's error, so even its sign is unsure."]}, "run_times": {"this_property": ["r²SCAN relaxation in a fixed cell, 5 runs (8 atoms, 363 k-points): from 7 s (1 step) to 13 s (2 steps) on 4 vCPUs (AMD EPYC), summing to 53 s.", "r²SCAN single point with band energies, 3 runs (8 atoms, bands at 34 k-points): from 7 s (300 k-points) to 8 s (243 k-points) on 4 vCPUs (AMD EPYC), summing to 22 s.", "Together these used 5.0 vCPU-minutes."]}}